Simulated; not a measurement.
{"formula": "AgAuZn2", "space_group": "Fm-3m", "property": "Bader charges", "method": {"name": "r²SCAN, with Bader's analysis of the density", "program": "our DFT code", "known_error": "In our tests on over 100 crystals, our DFT code's and VASP's mean charges of an element differed by 0.01 e in the median, and by about 0.3 e at most, in perchlorates, where our DFT code's match a calculation with all the electrons."}, "notes": ["A Bader charge is not an oxidation state: in a salt it's usually smaller, and in an alloy it also counts how the atoms share the space.", "Our own script averages the atoms' charges, and gives any maximum of the density on a bond between two like atoms of a non-metal or metalloid to those atoms.", "Electrons between the atoms, as in an electride, count as an atom's unless the density has a maximum there.", "The values leave out spin–orbit coupling."], "caution": "The crystal's structure or ground state is in some doubt; see the notes after the results.", "structure": {"cell": {"a": 6.283}, "sites": [["Ag", "4a", 0, 0, 0], ["Au", "4b", 0.5, 0.5, 0.5], ["Zn", "8c", 0.25, 0.25, 0.25]], "relaxed_in": "r²SCAN", "starting_structure": "a measured one from the Crystallography Open Database"}, "values": {"mean_charges_e": {"Ag": -0.13, "Au": -0.83, "Zn": 0.48}, "mean_basin_volumes_Å3": {"Ag": 16.9, "Au": 21.0, "Zn": 12.1}}, "ground_state": {"method": "r²SCAN", "program": "our DFT code", "energy_above_hull_meV_per_atom": 0, "magnetic_order": "none"}, "notes_on_the_results": {"notes": ["The remaining notes are on the crystal's structure and ground state.", "Learned potentials relaxed some other structures of this formula and put them higher, and DFT didn't calculate them, so one may still be lower."]}, "run_times": {"this_property": ["Our DFT code, r²SCAN single point with Bader charges (4 atoms, 15×15×15 k-mesh): 5 s on 4 vCPUs (AMD EPYC)."]}}